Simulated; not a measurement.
{"formula": "Mo2SeS3", "space_group": "P-6m2", "property": "orbital make-up of the electronic states", "method": {"name": "r²SCAN+rVV10, with Löwdin's projections of the states", "program": "our DFT code", "known_error": "In our tests on 61 crystals, our DFT code and VASP agreed within 0.05 eV on a centre and 1 point on a share nine times in ten, but another choice of orbitals often changes a share by 10 to 60% of itself, and typically moves a centre by 0.1 eV, or by 0.3 for an early metal's d and 0.7 for a metal's p."}, "notes": ["Our DFT code projects the states on free atoms' orbitals, made orthogonal by Löwdin's method, and our own script averages over energy, so counts and shares are approximate.", "A shell's centre is the mean energy of the middle 80% of its filled states, over all its element's atoms, and its marks are the means around their 10% and 90% points. Its count includes its share of the bonds, so a formally empty shell has one too.", "Energies are from the valence-band top, and states are counted down to −17 eV. A shell may have gaps between its marks, so its centre is a mean and needn't be a level. Weight in a distant band can pull a mark far out, and the centre too.", "The shares of the highest filled and the lowest empty state are means over any states that are degenerate with them. Those within 0.3 eV can differ, since a flatter band nearby can outweigh that state.", "The rest of the states lies in shells that aren't named, such as most elements' outer s, or in no orbital, as between the atoms. Most metals' empty p shells aren't projected on, so their neighbours' counts and shares take in part of that weight.", "These states are calculated without spin–orbit coupling, which would split Se 4p."], "caution": "The crystal's structure or ground state is in some doubt; see the notes after the results.", "structure": {"cell": {"a": 3.204, "c": 25.206}, "sites": [["Mo", "1a", 0, 0, 0], ["Mo", "1b", 0, 0, 0.5], ["Mo", "2h", "1/3", "2/3", 0.2456], ["Se", "2h", "1/3", "2/3", 0.4328], ["S", "2g", 0, 0, 0.1843], ["S", "2g", 0, 0, 0.307], ["S", "2h", "1/3", "2/3", 0.0613]], "relaxed_in": "r²SCAN+rVV10", "starting_structure": "a calculated one from the Alexandria database"}, "values": {"filled_shells": {"Mo 4d": {"electrons_per_atom": 5.2, "centre_eV": -3.5, "lower_mark_eV": null, "upper_mark_eV": -1.1}, "Se 4p": {"electrons_per_atom": 4.2, "centre_eV": -3.33, "lower_mark_eV": -5.7, "upper_mark_eV": -1.0}, "S 3p": {"electrons_per_atom": 4.3, "centre_eV": -3.98, "lower_mark_eV": -6.2, "upper_mark_eV": -1.9}}, "shares_within_0.3_eV_of_the_valence_band_top_percent": {"Mo 4d": 68, "Se 4p": 15, "S 3p": 13, "the rest": 4}, "shares_within_0.3_eV_of_the_conduction_band_bottom_percent": {"Mo 4d": 71, "S 3p": 21, "Se 4p": 1, "the rest": 6}, "shares_of_the_highest_filled_state_percent": {"Mo 4d": 60, "S 3p": 27, "Se 4p": 7, "the rest": 6}, "shares_of_the_lowest_empty_state_percent": {"Mo 4d": 81, "S 3p": 12, "the rest": 7}}, "ground_state": {"method": "r²SCAN+rVV10", "program": "our DFT code", "energy_above_hull_meV_per_atom": 9, "magnetic_order": "none"}, "notes_on_the_results": {"notes": ["Part of Mo 4d lies far down, among the s bands, which pull its lower mark down to −8.6 eV, so that isn't given as a value.", "The remaining notes are on the crystal's structure and ground state.", "The crystal's relaxation began in space group P3m1 with 12 atoms in the primitive cell, and ended within 0.03 Å of the higher symmetry of space group P-6m2.", "At its size, the gap in r²SCAN+rVV10 is typically 20 to 40% too narrow, by our tests, and can be under half the real one."]}, "run_times": {"this_property": ["Our DFT code, r²SCAN+rVV10 single point with density of states (12 atoms, 363 k-points, 1,200-point k-mesh for the density of states): 17 s on 16 vCPUs (AMD EPYC)."]}}